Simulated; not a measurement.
{"formula": "MgCdPdO4", "space_group": "Imma", "property": "electric field gradients and quadrupole couplings", "method": {"name": "r²SCAN", "program": "dft", "known_error": "In our tests on 74 crystals, 83 quadrupole couplings of various elements lay typically 10% from the measured ones, and within 25% four times in five, though small ones can be far off."}, "notes": ["The gradients are for atoms at rest. Vzz is the tensor's principal value of largest size. A coupling is the size of eQVzz/h, for the isotope's tabulated quadrupole moment Q (Stone, IAEA, INDC(NDS)-0833, 2021). A site's number counts its element's sites in the structure's order.", "The remaining notes are on the crystal's structure and ground state.", "The gap of an oxide of Zn, Cd, In or tetravalent Sn in r²SCAN is often half the real one."], "structure": {"cell": {"a": 6.103, "b": 6.235, "c": 8.828}, "sites": [["Mg", "4c", 0.25, 0.25, 0.25], ["Cd", "4e", 0, 0.25, 0.6446], ["Pd", "4a", 0, 0, 0], ["O", "8h", 0, 0.0341, 0.2267], ["O", "8i", 0.2129, 0.25, 0.0091]], "relaxed_in": "r²SCAN", "starting_structure": "a guess, made by putting other elements into another crystal's structure, and relaxing or resizing it with learned potentials"}, "values": {"sites": {"Mg": {"Vzz_1e21_V_per_m2": 2.06, "asymmetry": 0.6, "Vzz_axis": "at 81° to its shortest bond (to O)", "isotope": "25Mg", "quadrupole_coupling_size_MHz": 9.9, "highest_NQR_line_MHz": 2.8}, "Cd": {"Vzz_1e21_V_per_m2": -7.87, "asymmetry": 0.57}, "Pd": {"Vzz_1e21_V_per_m2": null}, "O1": {"Vzz_1e21_V_per_m2": 12.0, "asymmetry": 0.41, "isotope": "17O", "quadrupole_coupling_size_MHz": 7.46, "highest_NQR_line_MHz": 2.17}, "O2": {"Vzz_1e21_V_per_m2": -12.1, "asymmetry": 0.3, "isotope": "17O", "quadrupole_coupling_size_MHz": 7.52, "highest_NQR_line_MHz": 2.22}}}, "ground_state": {"method": "r²SCAN", "program": "dft", "energy_above_hull_meV_per_atom": 5, "magnetic_order": "none"}, "notes_on_the_results": {"notes": ["In 10²¹ V/m², Vzz comes out as −9.85 (asymmetry 0.04) at Pd. That isn't given as a value, since it's what is left of large parts that cancel, on which our codes have disagreed."]}, "run_times": {"this_property": ["r²SCAN single point with electric field gradients (14 atoms, 6×6×6 k-mesh): 6 s on 4 vCPUs (AMD EPYC)."]}}